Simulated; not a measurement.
{"formula": "CuRhO2", "space_group": "R-3m", "property": "point defect", "of": {"defect": "Mg on Cu's site"}, "method": {"name": "r²SCAN supercell at one k-point, searched from several starting structures in PBEsol, corrected for its size, and set against HSE06's band edges", "program": "VASP 6.6.1, with our DFT code for the band edges and the permittivity, and pydefect 0.10.1 for the correction"}, "notes": ["Charges from +1 to −1 were calculated, in a supercell of 72 atoms whose images lie 9.6 Å apart. There, at one mean-value k-point, away from Γ, VASP relaxed eight defect structures with PBEsol, and then, with r²SCAN, the best at each charge that the defect held. A relaxation stops, often at its first step in the second functional, once it is predicted to gain under 4 meV more in the first or 8 meV in the second, and that gain is counted. One that runs out of steps may have up to 50 meV left. The size correction (after Kumagai and Oba) uses a static permittivity of 9.2 to 12.3 by axis.", "O₂ is taken as no richer than at 1000 K and 1 bar, and all else is at 0 K.", "Only the nearest neighbours are listed, so longer bonds may be left out.", "The remaining notes are on the crystal's structure and ground state.", "r²SCAN puts Cu's and Ag's filled d levels too high, so such a compound's gap is typically 0.8 to 1.5 eV too narrow, and can close."], "structure": {"cell": {"a": 3.085, "c": 17.024}, "sites": [["Cu", "3a", 0, 0, 0], ["Rh", "3b", 0, 0, 0.5], ["O", "6c", 0, 0, 0.1072]], "relaxed_in": "r²SCAN", "starting_structure": "a measured one from the Crystallography Open Database"}, "values": {"host_band_gap_eV": 2.25, "stable_charges": [1, 0], "further_charges_may_be_stable": true, "transition_levels": [{"charges": "+1/0", "above_valence_band_eV": 2.19, "below_conduction_band_eV": 0.06, "kind": "shallow donor"}], "formation_energy_with_fermi_level_at_valence_band_top_eV": {"+1": 1.21, "0": 3.4}, "formation_energy_with_fermi_level_in_mid_gap_eV": 2.34, "growth_for_these_energies": {"favours_the_defect": "most", "chemical_potentials_from_elements_at_0_K_eV": {"Mg": -4.44, "Cu": -0.19}, "in_equilibrium_with": ["elemental Rh", "solid MgO from the Materials Project", "solid MgRh₂O₄ from the Materials Project"]}}, "ground_state": {"method": "r²SCAN", "program": "our DFT code", "energy_above_hull_meV_per_atom": 0, "magnetic_order": "none"}, "notes_on_the_results": {"notes": ["Aligned by the mean electrostatic potential, HSE06's valence-band top lies 0.80 eV below r²SCAN's, and its conduction-band bottom 0.47 eV above r²SCAN's, whose gap is 0.98 eV with the supercell's settings. Unless it is said below, a deep level stays put while those edges move, so its depth changes by that edge's shift.", "The level (+1/0) is shallow: no deeper state of its electron was found by a search that began in PBEsol, and a hydrogen-like model with a calculated band mass of 0.57 free-electron masses binds it by roughly 0.062 eV.", "At a charge of +1, it has 2 O at 1.90 Å, where Cu had 2 O at 1.83 Å, and lies 0.5 Å off the site.", "This method can miss carriers that trap themselves on low-spin Co in its oxides, so it may miss one on Rh here, and a shallow level may in truth be deep. At a charge of −1 the extra electrons spread widely from each of the search's usual starting structures that settled in PBEsol, whose conduction band lies too low. So two distorted starting structures were relaxed again at a k-point where that band lies 0.29 eV higher. None gave a settled structure with those electrons localised in the gap. A DX centre isn't ruled out."], "on_the_method": {"known_error": "Twenty donors' levels were 0.15 eV from measured ones on average, but the seven deeper than 0.1 eV were 0.4 off and the worst 1.4; formation energies were 0.5 eV off for Schottky and Frenkel pairs, nearly all in halides, and a like calculation of neutral oxygen vacancies was 0.8 eV off."}}, "run_times": {"this_property": ["Our DFT code, r²SCAN single point (4 atoms, 256 k-points): 4 s on 4 vCPUs (AMD EPYC).", "Our DFT code, HSE06 single point with band energies (4 atoms, 432 k-points, bands at 4 k-points): 44 s on 16 vCPUs (AMD EPYC).", "Our DFT code, r²SCAN single point with band energies (4 atoms, 400 k-points, bands at 4 k-points): 6 s on 4 vCPUs (AMD EPYC).", "Our DFT code, r²SCAN DFPT Γ-point phonons, permittivity and Born charges with their ground state (4 atoms, 500 k-points, further k-points of its own for the field's response): 29 s on 4 vCPUs (Intel Xeon Platinum 8488C).", "pydefect, finite-size charge corrections, 6 runs: 2 s each on 4 vCPUs (AMD EPYC), summing to 12 s.", "Its runs, timed or not, include those on the perfect crystal, and any on an element, but not those behind its hull of competing phases."]}}